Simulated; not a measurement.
{"formula": "NbIrZn2", "space_group": "Pmmn", "property": "Mössbauer parameters", "of": {"nucleus": "193Ir"}, "method": {"name": "r²SCAN", "program": "dft", "known_error": "These runs use's own PAW data, which differ from the ground state's."}, "notes": ["Spin–orbit coupling is left out, which can move the gradients at and beside Ir. In our tests it moved some heavy elements' by next to nothing, and Bi's in Bi₂Se₃ by over half."], "structure": {"origin_choice": 2, "cell": {"a": 4.275, "b": 5.445, "c": 5.233}, "sites": [["Nb", "2a", 0.25, 0.25, 0.0785], ["Ir", "2b", 0.25, 0.75, 0.1962], ["Zn", "4e", 0.25, 0.5082, 0.6318]], "relaxed_in": "r²SCAN", "starting_structure": "a calculated one from the Alexandria database"}, "values": {"sites": {"Ir": {"isomer_shift_mm_per_s": 1.41, "quadrupole_splitting_mm_per_s": -2.9, "Vzz_1e21_V_per_m2": -18.4, "asymmetry": 0.33, "Vzz_axis": "along b"}}}, "ground_state": {"method": "r²SCAN", "program": "dft", "energy_above_hull_meV_per_atom": 19, "magnetic_order": "none"}, "notes_on_the_results": {"notes": ["The parameters are for atoms at rest. Velocities are for the γ ray of 73 keV. The splitting has the sign of eQVzz, for the ground level's tabulated quadrupole moment Q of +751 mb (Stone, IAEA, INDC(NDS)-0833, 2021).", "By Löwdin's projections in the DFT code, Ir's d orbitals hold 8.11 electrons, and dxy + dx²−y² − (dxz + dyz)/2 − dz² is 0.00, with z along the axis of Vzz. These counts move charge from anions to cations, so they compare only between sites with like neighbours, and to about 0.03 electron. A positive imbalance makes Vzz more positive, but uneven p orbitals, which aren't counted, often outweigh it.", "The isomer shift is against Ir metal, from the density at the nucleus by a straight line that is fitted to the measured shifts of 7 sites. So few sites make the known error itself unsure, and five of them are complex ions, which we calculated in salts of our own choice."]}, "run_times": {"this_property": ["r²SCAN single point with electric field gradients (8 atoms, 3,146 k-points): 47 s on 4 vCPUs (Intel Xeon).", "r²SCAN single point with electric field gradients on a coarser k-mesh as a check (8 atoms, 1,440 k-points): 69 s on 4 vCPUs (Intel Xeon).", "r²SCAN single point (8 atoms, 756 k-points): 19 s on 4 vCPUs (AMD EPYC).", "Together these used 9.0 vCPU-minutes."]}}